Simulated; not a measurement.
{"formula": "La2Pd4Ge3Si", "space_group": "P-4m2", "property": "electric field gradients and quadrupole couplings", "method": {"name": "r²SCAN", "program": "our DFT code", "known_error": "In our tests on 74 crystals, 83 quadrupole couplings of various elements lay typically 10% from the measured ones, and within 25% four times in five, though small ones can be far off."}, "notes": ["The gradients are for atoms at rest. Vzz is the tensor's principal value of largest size. A coupling is the size of eQVzz/h, for the isotope's tabulated quadrupole moment Q (Stone, IAEA, INDC(NDS)-0833, 2021). A site's number counts its element's sites in the structure's order."], "caution": "Some of these results are doubtful; see the notes after them.", "structure": {"cell": {"a": 4.378, "c": 10.016}, "sites": [["La", "2g", 0, 0.5, 0.2548], ["Pd", "1a", 0, 0, 0], ["Pd", "1b", 0.5, 0.5, 0], ["Pd", "2g", 0, 0.5, 0.6179], ["Ge", "1c", 0.5, 0.5, 0.5], ["Ge", "2g", 0, 0.5, 0.8701], ["Si", "1d", 0, 0, 0.5]], "relaxed_in": "r²SCAN", "starting_structure": "a calculated one from the Alexandria database"}, "values": {"sites": {"La": {"Vzz_1e21_V_per_m2": 1.88, "asymmetry": 0.41, "Vzz_axis": "along c (towards a neighbouring Pd)", "isotope": "139La", "quadrupole_coupling_size_MHz": 9.37, "highest_NQR_line_MHz": 1.97}, "Pd1": {"Vzz_1e21_V_per_m2": 1.78, "asymmetry": 0.0, "isotope": "105Pd", "quadrupole_coupling_size_MHz": 28.4, "highest_NQR_line_MHz": 8.52}, "Pd2": {"Vzz_1e21_V_per_m2": 1.88, "asymmetry": 0.0, "isotope": "105Pd", "quadrupole_coupling_size_MHz": 30.0, "highest_NQR_line_MHz": 9.01}, "Pd3": {"Vzz_1e21_V_per_m2": null}, "Ge1": {"Vzz_1e21_V_per_m2": -10.1, "asymmetry": 0.0, "isotope": "73Ge", "quadrupole_coupling_size_MHz": 47.9, "highest_NQR_line_MHz": 7.98}, "Ge2": {"Vzz_1e21_V_per_m2": 1.37, "asymmetry": 0.0, "isotope": "73Ge", "quadrupole_coupling_size_MHz": 6.51, "highest_NQR_line_MHz": 1.08}, "Si": {"Vzz_1e21_V_per_m2": -3.77, "asymmetry": 0.0}}}, "ground_state": {"method": "r²SCAN", "program": "our DFT code", "energy_above_hull_meV_per_atom": 15, "magnetic_order": "none"}, "notes_on_the_results": {"notes": ["In 10²¹ V/m², Vzz comes out as −0.54 (asymmetry 0.69) at Pd3. That isn't given as a value, since it changes much with the k-points.", "The gradient at Pd1 and Pd2 is what is left of large parts that cancel. In our repeats of gradients over 0.3 × 10²¹ V/m² that passed our other checks, our DFT code's and VASP's sizes differed by over a quarter at 3 of 36 sites of Pd and 12 of 55 of Pt.", "At Pd1, Pd2, Ge1, Ge2 and Si, a coarser mesh of k-points may change the gradient by up to a quarter, or by 0.04 × 10²¹ V/m² where it is small."]}, "run_times": {"this_property": ["Our DFT code, r²SCAN single point with electric field gradients (10 atoms, 2,028 k-points): 24 s on 16 vCPUs (AMD EPYC).", "Our DFT code, r²SCAN single point with electric field gradients (10 atoms, 968 k-points): 59 s on 4 vCPUs (AMD EPYC).", "Together these used 10 vCPU-minutes."]}}